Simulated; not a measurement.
{"formula": "IrPt2Ga8", "space_group": "C2/m", "property": "relaxed structure and formation energy", "method": {"name": "r²SCAN", "program": "our DFT code", "known_error": "On alloys and other crystals with few anions or none in our tests, it missed measured formation enthalpies by 0.05 eV per atom and volumes by 1.5% on average. Its competing phases and elements may have used any of our builds. Put on one zero, their energies agreed within 0.13 meV per atom in nine of ten, but about one magnetic run in fifty ended in another state."}, "notes": ["A learned potential took the relaxation's first steps, and DFT finished it. No distortion of lower symmetry was looked for, except any that an order of spins or orbitals brings, so the crystal may be unstable against one.", "The values with spin–orbit coupling rest on a further run, with no atom moved. All the others leave it out. In our tests on six compounds, our DFT code and VASP differed by 0.01 eV per atom on average in the coupling's effect on the formation energy.", "The hull is built from a list of measured and predicted phases of these elements, in the same method. Most of those were relaxed by a learned potential and then loosely by DFT, which in a few left the potential's cell as it was.", "In our tests the cohesive energies of 22 transition metals missed by 0.4 eV per atom on average, and a compound carries its elements' errors in proportion.", "The states at the Fermi level are averaged over about 0.1 eV.", "A label such as Ga1 counts that element's sites, in the structure's order.", "The formation energy is relative to fcc Ir, fcc Pt and α-Ga.", "Our list of phases has no other structure of this formula, so none was compared."], "structure": {"cell": {"a": 19.333, "b": 3.12, "c": 6.117, "beta": 103.11}, "sites": [["Ir", "2a", 0, 0, 0], ["Pt", "4i", 0.3352, 0, 0.3534], ["Ga", "4i", 0.0991, 0, 0.3434], ["Ga", "4i", 0.1404, 0, 0.9611], ["Ga", "4i", 0.2756, 0, 0.7097], ["Ga", "4i", 0.4683, 0, 0.2936]], "relaxed_in": "r²SCAN", "before_relaxation": {"source": "a calculated one from the Alexandria database", "space_group": "C2/m", "cell": {"a": 19.708, "b": 3.111, "c": 6.208, "beta": 102.92}, "sites": [["Ir", "2a", 0, 0, 0], ["Pt", "4i", 0.3354, 0, 0.3557], ["Ga", "4i", 0.0975, 0, 0.3419], ["Ga", "4i", 0.1407, 0, 0.9613], ["Ga", "4i", 0.2753, 0, 0.7094], ["Ga", "4i", 0.4676, 0, 0.2946]]}}, "values": {"formation_energy_eV_per_atom": -0.406, "energy_above_hull_meV_per_atom": 91, "cohesive_energy_eV_per_atom": 4.15, "band_gap_eV": 0.0, "states_at_fermi_level_per_eV_per_atom": 0.25, "unenhanced_sommerfeld_coefficient_mJ_per_K2_per_mol_of_atoms": 0.59, "density_g_per_cm3": 10.54, "volume_Å3_per_atom": 16.34, "magnetic_order": "none", "formation_energy_with_spin_orbit_eV_per_atom": -0.392, "band_gap_with_spin_orbit_eV": 0.0, "states_at_fermi_level_with_spin_orbit_per_eV_per_atom": 0.26, "dimensions_of_bonding": 3, "is_polar": false, "nearest_neighbours_Å": {"Ir–Ga": 2.5, "Pt–Ga": 2.53, "Ga–Ga": 2.54}, "neighbours": {"Ir": "8 Ga (2 at 2.50, 4 at 2.56 and 2 at 2.78 Å) and 2 Ir at 3.12 Å", "Pt": "8 Ga at 2.53 to 2.69 Å", "Ga1": "1 Ir at 2.50 Å, 2 Pt at 2.53 Å and 9 Ga at 2.64 to 3.22 Å", "Ga2": "2 Pt at 2.60 Å, 8 Ga at 2.64 to 3.32 Å and 1 Ir at 2.78 Å", "Ga3": "3 Pt (2 at 2.61 and 1 at 2.69 Å) and 9 Ga at 2.76 to 3.32 Å", "Ga4": "9 Ga at 2.54 to 3.22 Å, 2 Ir at 2.56 Å and 1 Pt at 2.68 Å [distorted anticuboctahedron]"}, "shortest_distances_of_other_pairs_Å": {"Pt–Pt": 3.12}, "lowest_mixture_of_other_formulas": [{"formula": "PtGa2", "space_group": "Fm-3m", "share_of_atoms": 0.545, "formation_energy_eV_per_atom": -0.63, "structure_is_from": "the Materials Project"}, {"formula": "Ir2Ga9", "space_group": "Pc", "share_of_atoms": 0.389, "formation_energy_eV_per_atom": -0.312, "structure_is_from": "the Materials Project"}, {"formula": "Ir4Ga9", "space_group": "I4_1/acd", "share_of_atoms": 0.066, "formation_energy_eV_per_atom": -0.486, "structure_is_by_analogy": true}], "energy_above_that_mixture_meV_per_atom": 91}, "notes_on_the_results": {"notes": ["No moments survive from a start with parallel spins."]}, "run_times": {"relaxation_and_ground_state": ["The learned potential PET-MAD, first guess at the structure, which DFT may not use (11 atoms): 16 s on 4 vCPUs (AMD EPYC).", "Our DFT code, r²SCAN single point, 2 runs (11 atoms): 13 s (60 k-points, spin-polarised) and 13 s (192 k-points, light settings) on 4 vCPUs (AMD EPYC).", "Our DFT code, r²SCAN single point, 2 runs (11 atoms): 8 s (192 k-points, spin-polarised, light settings) and 10 s (480 k-points) on 16 vCPUs (AMD EPYC).", "Our DFT code, r²SCAN relaxation (11 atoms, 225 k-points, 6 steps): 13 s on 16 vCPUs (AMD EPYC).", "Our DFT code, r²SCAN single point with band energies (11 atoms, 315 k-points, bands at 398 k-points): 17 s on 16 vCPUs (AMD EPYC).", "Our DFT code, r²SCAN single point with density of states (11 atoms, 135 k-points, 1,080-point k-mesh for the density of states): 14 s on 16 vCPUs (AMD EPYC).", "Our DFT code, r²SCAN+SOC single point with density of states (11 atoms, 135 k-points, 1,080-point k-mesh for the density of states): 40 s on 16 vCPUs (AMD EPYC).", "Together these used 30 vCPU-minutes."]}}